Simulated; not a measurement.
{"formula": "CuFe2InSe4", "space_group": "I-42m", "property": "band gap", "method": {"name": "HSE06, without phonons or spin–orbit coupling", "program": "dft", "known_error": "In our tests on 44 magnetic insulators of 3d metals, HSE06 missed the measured gap, mostly an edge of absorption, by 0.7 eV on average, and was usually too wide."}, "notes": ["HSE06 can open a false gap in a magnetic chalcogenide, pnictide or intermetallic compound of V, Cr, Fe, Co or Ni that is really a metal, or make a real gap far too wide: in one of our tests three times the measured one.", "HSE06 with spin–orbit coupling isn't set up here for magnets.", "Spin–orbit coupling, which is left out, may change this gap.", "Coordinates of k are in the reciprocal axes of the conventional cell.", "The remaining notes are on the crystal's structure and ground state.", "r²SCAN's large moments can open a gap in a chalcogenide or pnictide of Fe, Co or Ni that is really a metal, as FeSe is, though a real gap may also be over twice as wide.", "r²SCAN can choose the wrong magnetic order, or give one to a crystal that really has none."], "structure": {"cell": {"a": 5.681, "c": 11.637}, "sites": [["Cu", "2a", 0, 0, 0], ["Fe", "4d", 0, 0.5, 0.25], ["In", "2b", 0, 0, 0.5], ["Se", "8i", 0.2344, 0.2344, 0.1293]], "relaxed_in": "r²SCAN", "starting_structure": "a calculated one from the Materials Project"}, "values": {"band_gap_eV": 1.68, "gap_type": "indirect", "valence_top_at": "zone-boundary point k = (0.5, 0.5, 0)", "conduction_bottom_at": "Γ", "least_direct_gap_eV": 2.08, "least_direct_gap_at": "Γ", "band_gap_with_spin_orbit_eV": null}, "ground_state": {"method": "r²SCAN", "program": "dft", "energy_above_hull_meV_per_atom": 55, "band_gap_eV": 0.19, "magnetic_order": "antiferromagnetic"}, "run_times": {"this_property": ["HSE06 single point with band energies (8 atoms, 75 k-points, bands at 1 k-point, spin-polarised): 60 s on 16 vCPUs (AMD EPYC)."]}}